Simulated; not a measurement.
{"formula": "Y3CrAl3Si2", "space_group": "P-62m", "property": "plasma frequency and Fermi velocity", "method": {"name": "r²SCAN", "program": "The DFT code and BoltzTraP2 26.3.1", "known_error": "In our tests on 28 metals, its plasma frequencies missed the measured ones by 13% in the median and were mostly too high, most of all in the magnets Fe and FeSn, at 1.7 and 2.6 times the measured."}, "notes": ["BoltzTraP2 interpolated the bands from 282 irreducible k-points. The sums over the Fermi surface are at 300 K, without spin–orbit coupling. The plasma frequency is Drude's, unscreened. All electrons are taken to have one mean free path λ, which isn't calculated. Correlations that make electrons heavier are left out.", "These are the figures of the magnetic order that is given, and can change much with that order.", "The remaining notes are on the crystal's structure and ground state.", "r²SCAN puts the magnetic metals Cr, Fe and Co too low in energy beside many of their compounds, so one that has been made can seem unstable, most of all where that element is among its competing phases.", "r²SCAN can give a metal moments that are too large, or that the real one lacks, and can choose the wrong order."], "caution": "The crystal's structure or ground state is in some doubt; see the notes after the results.", "structure": {"cell": {"a": 6.905, "c": 4.273}, "sites": [["Y", "3f", 0.4174, 0, 0], ["Cr", "1a", 0, 0, 0], ["Al", "3g", 0.759, 0, 0.5], ["Si", "2d", "1/3", "2/3", 0.5]], "relaxed_in": "r²SCAN", "starting_structure": "a calculated one from the Alexandria database"}, "values": {"plasma_frequency_eV": 2.21, "rms_fermi_velocity_1e5_m_per_s": 3.68, "resistivity_times_mean_free_path_1e-16_ohm_m2": 39.7, "lowest_plasma_frequency_eV": 1.25, "highest_plasma_frequency_eV": 3.38, "resistivity_times_mean_free_path_along_best_axis_1e-16_ohm_m2": 17.9, "resistivity_times_mean_free_path_along_worst_axis_1e-16_ohm_m2": 101}, "ground_state": {"method": "r²SCAN", "program": "dft", "energy_above_hull_meV_per_atom": 14, "magnetic_order": "antiferromagnetic", "kind_of_order_is_decided_in_this_method": false}, "notes_on_the_results": {"notes": ["The plasma frequency is 1.25 eV in the ab plane and 3.38 along c, with a root mean square of 2.21. On their own k-mesh, these sums have 0.27 states per eV and atom at the Fermi level.", "The resistivity times λ is 101 × 10⁻¹⁶ Ω m² in the ab plane and 17.9 along c, with a harmonic mean of 39.7.", "The remaining notes are on the crystal's structure and ground state.", "The magnetic order is undecided, since the lowest states are too close to rank with confidence."]}, "run_times": {"this_property": ["r²SCAN single point with band energies, 5 runs (18 atoms, 384 k-points, spin-polarised): from 44 s (bands at 48 k-points) to 1.7 min (bands at 320 k-points) on 16 vCPUs (AMD EPYC), summing to 5.9 min.", "BoltzTraP2, band interpolation and Boltzmann transport, 3 runs (18 atoms, 16 bands): from 3 s (48 irreducible k-points) to 3 s (282 irreducible k-points) on 4 vCPUs (Intel Xeon), summing to 9 s.", "Together these used 95 vCPU-minutes."]}}